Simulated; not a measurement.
{"formula": "C9H18Cl2N6OS", "space_group": "P-1", "property": "orbital make-up of the electronic states", "method": {"name": "r²SCAN+rVV10, with Löwdin's projections of the states", "program": "our DFT code", "known_error": "In our tests on 61 crystals, our DFT code and VASP agreed within 0.05 eV on a centre and 1 point on a share nine times in ten, but another choice of orbitals often changes a share by 10 to 60% of itself, and typically moves a centre by 0.1 eV, or by 0.3 for an early metal's d and 0.7 for a metal's p."}, "notes": ["Our DFT code projects the states on free atoms' orbitals, made orthogonal by Löwdin's method, and our own script averages over energy, so counts and shares are approximate.", "A shell's centre is the mean energy of the middle 80% of its filled states, over all its element's atoms, and its marks are the means around their 10% and 90% points. Its count includes its share of the bonds, so a formally empty shell has one too.", "Energies are from the valence-band top, and states are counted down to −12 eV. A shell may have gaps between its marks, so its centre is a mean and needn't be a level. Weight in a distant band can pull a mark far out, and the centre too.", "The shares of the highest filled and the lowest empty state are means over any states that are degenerate with them. Those within 0.3 eV can differ, since a flatter band nearby can outweigh that state.", "The rest of the states lies in shells that aren't named, such as most elements' outer s, or in no orbital, as between the atoms.", "The remaining notes are on the crystal's structure and ground state.", "In a crystal of molecules, the gap in r²SCAN+rVV10 was typically 35 to 45% narrower than by G₀W₀ in our tests."], "caution": "Some of these results are doubtful; see the notes after them.", "values": {"filled_shells": {"C 2p": {"electrons_per_atom": 2.6, "centre_eV": -5.46, "lower_mark_eV": -9.2, "upper_mark_eV": -2.4}, "H 1s": {"electrons_per_atom": 0.6, "centre_eV": -6.25, "lower_mark_eV": -10.4, "upper_mark_eV": -3.3}, "O 2p": {"electrons_per_atom": 5.0, "centre_eV": -4.36, "lower_mark_eV": -7.8, "upper_mark_eV": -1.9}, "N 2p": {"electrons_per_atom": 3.7, "centre_eV": -5.53, "lower_mark_eV": -10.4, "upper_mark_eV": -1.1}, "S 3p": {"electrons_per_atom": 3.8, "centre_eV": -2.98, "lower_mark_eV": -6.6, "upper_mark_eV": -0.4}, "Cl 3p": {"electrons_per_atom": 5.7, "centre_eV": -1.02, "lower_mark_eV": -1.7, "upper_mark_eV": -0.7}}, "shares_within_0.3_eV_of_the_valence_band_top_percent": {"N 2p": 45, "C 2p": 25, "S 3p": 21, "Cl 3p": 4, "H 1s": 3, "the rest": 1}, "shares_within_0.3_eV_of_the_conduction_band_bottom_percent": {"C 2p": 65, "N 2p": 25, "S 3p": 3, "H 1s": 2, "the rest": 4}, "shares_of_the_highest_filled_state_percent": {"N 2p": 40, "S 3p": 28, "C 2p": 25, "Cl 3p": 3, "H 1s": 3, "the rest": 1}, "shares_of_the_lowest_empty_state_percent": {"C 2p": 64, "N 2p": 25, "S 3p": 4, "H 1s": 2, "the rest": 5}}, "structure": {"cell": {"a": 7.553, "b": 10.212, "c": 10.552, "alpha": 69.71, "beta": 73.89, "gamma": 77.48}, "sites": [["C", "2i", 0.0114, 0.1683, 0.2503], ["C", "2i", 0.0287, 0.4195, 0.3877], ["C", "2i", 0.0383, 0.0789, 0.6205], ["C", "2i", 0.0858, 0.0255, 0.2906], ["C", "2i", 0.2422, 0.0426, 0.6171], ["C", "2i", 0.2407, 0.5067, 0.9476], ["C", "2i", 0.2771, 0.9944, 0.2385], ["C", "2i", 0.2836, 0.2372, 0.1125], ["C", "2i", 0.3877, 0.8534, 0.2668], ["H", "2i", 0.1147, 0.6018, 0.2533], ["H", "2i", 0.1337, 0.7991, 0.7077], ["H", "2i", 0.135, 0.4727, 0.9187], ["H", "2i", 0.1821, 0.4459, 0.6845], ["H", "2i", 0.1801, 0.5487, 0.0342], ["H", "2i", 0.1804, 0.8723, 0.0182], ["H", "2i", 0.1998, 0.0298, 0.9345], ["H", "2i", 0.2416, 0.6117, 0.5796], ["H", "2i", 0.23, 0.2691, 0.4628], ["H", "2i", 0.2747, 0.9476, 0.6986], ["H", "2i", 0.3207, 0.0278, 0.5177], ["H", "2i", 0.2899, 0.4712, 0.3264], ["H", "2i", 0.3128, 0.5844, 0.8592], ["H", "2i", 0.311, 0.7781, 0.2597], ["H", "2i", 0.2929, 0.1288, 0.6294], ["H", "2i", 0.4076, 0.8159, 0.3733], ["H", "2i", 0.4772, 0.1461, 0.8051], ["H", "2i", 0.5114, 0.0832, 0.1086], ["O", "2i", 0.2721, 0.938, 0.9696], ["N", "2i", 0.0331, 0.8013, 0.453], ["N", "2i", 0.0887, 0.291, 0.4678], ["N", "2i", 0.1061, 0.2721, 0.1641], ["N", "2i", 0.1483, 0.5414, 0.618], ["N", "2i", 0.1554, 0.5057, 0.3173], ["N", "2i", 0.3686, 0.1029, 0.1524], ["S", "2i", 0.4179, 0.3601, 0.9893], ["Cl", "2i", 0.0632, 0.2321, 0.8634], ["Cl", "2i", 0.4802, 0.6958, 0.6107]], "relaxed_in": "r²SCAN+rVV10", "starting_structure": "a measured one from the Crystallography Open Database"}, "ground_state": {"method": "r²SCAN+rVV10", "program": "our DFT code", "energy_above_hull_meV_per_atom": 176, "magnetic_order": "none"}, "notes_on_the_results": {"notes": ["What a shell has below the lowest energy that is counted, as in the 2s bands of N, O and F, is left out, so its count can be short. That limit may run through a band here, so the marks and centres of H 1s and N 2p may depend on it.", "The remaining notes are on the crystal's structure and ground state.", "Its volume ends 6% smaller than in the measured structure from which it began. The calculation leaves out thermal and zero-point expansion."]}, "run_times": {"this_property": ["Our DFT code, r²SCAN+rVV10 single point with density of states (74 atoms, 36 k-points, 288-point k-mesh for the density of states): 6.1 min on 16 vCPUs (Intel Xeon)."]}}